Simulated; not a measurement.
{"formula": "AcTeF", "space_group": "P6_3/mmc", "property": "refractive index and optical absorption", "method": {"name": "r²SCAN+rVV10 by independent particles, moved to HSE06's gap, without excitons, local fields, phonons or spin–orbit coupling", "program": "dft", "known_error": "In our tests on 54 crystals with direct gaps over 1.2 eV, it missed the refractive index measured below the gap by 3% on average, while Abbe numbers were about a quarter too high, and absorption near the edge was often only half the measured."}, "notes": ["If p, d or f levels of Te form a band edge, spin–orbit coupling mixes them, which can shrink the spread between polarisations.", "The onsets share the error of HSE06's gap. In our tests on 150 semiconductors to which it gave 1 to 4 eV, HSE06 missed the measured gap by 0.3 eV on average, and was up to about 1 eV too narrow in ionic ones.", "The remaining notes are on the crystal's structure and ground state.", "The gap in r²SCAN+rVV10 is typically 20 to 30% too narrow, by our tests.", "With spin–orbit coupling a gap in r²SCAN+rVV10 is usually too narrow, so it needn't be nearer the real one than the gap without."], "caution": "Some of these results are doubtful; see the notes after them.", "values": {"refractive_index_at_long_wavelengths": 2.45, "electronic_permittivity": 6.01, "refractive_index_at_589_nm": 2.66, "refractive_index_at_589_nm_by_polarisation": {"across c": 2.62, "along c": 2.75}, "birefringence_at_long_wavelengths": 0.152, "birefringence_at_589_nm": 0.133, "abbe_number": null, "onset_of_direct_absorption_at_1_per_μm_eV": 2.24, "onset_above_band_gap_eV": 0.18, "onset_of_direct_absorption_at_10_per_μm_eV": 3.34, "direct_absorption_at_589_nm_per_μm": 0.5, "efficiency_of_an_ideal_solar_cell_0.5_μm_thick_by_direct_absorption_percent": 16.6}, "structure": {"cell": {"a": 4.44, "c": 9.213}, "sites": [["Ac", "2c", "1/3", "2/3", 0.25], ["Te", "2a", 0, 0, 0], ["F", "2d", "1/3", "2/3", 0.75]], "relaxed_in": "r²SCAN+rVV10", "starting_structure": "a calculated one from the Alexandria database"}, "ground_state": {"method": "r²SCAN+rVV10", "program": "dft", "energy_above_hull_meV_per_atom": 0, "magnetic_order": "none"}, "notes_on_the_results": {"notes": ["Every transition is moved up by 0.35 eV, which makes the least direct gap 2.06 eV, as in HSE06. That is also its band gap.", "The transition across r²SCAN+rVV10's least direct gap, at Γ, is allowed: its Kane energy 2|p|²/m is 1.37 eV, as a mean over polarisations (2.1 across c and 0.00 along c). That is summed over the 2 transitions within about 0.03 eV of the lowest.", "Some polarisation reaches 1 per μm at 2.13 eV, and at 2.45 eV all of them do, a spread of 0.32 eV. By axis, it is first reached at 2.13 eV across c and 2.45 eV along c.", "Up to 9 eV, the mean ε₂, smoothed by 0.1 eV, has a peak of 12 at 5.5 eV.", "Light of 589 nm lies above the direct gap, so the index there is the real part of a complex one, which we haven't tested and which can change fast with the wavelength. The mean index rises by 0.1491 from 656 to 486 nm, for an Abbe number of 11.2, which doesn't count, since the crystal absorbs at or near those wavelengths.", "Sunlight (AM1.5G) offers 13.3 mA/cm² above the band gap of 2.06 eV, of which a film 500 nm thick on a mirror, with no reflection at its front, absorbs 10.3. With only the radiative loss of a perfect absorber with that gap, a film's efficiency would be 16.6%.", "Spin–orbit coupling, which is left out, narrows the least direct gap by 0.33 eV, and may move the onsets by as much. The absorption at 589 nm could then be much stronger. A solar cell's efficiency could be far from this one."]}, "run_times": {"this_property": ["HSE06 single point with band energies (6 atoms, 75 k-points, bands at 1 k-point): 24 s on 16 vCPUs (Intel Xeon).", "r²SCAN+rVV10 single point with independent-particle optics, 2 runs (6 atoms, 147 k-points): 21 s (1 k-point for the optics, 36 empty bands) and 5.1 min (53 empty bands, k·p interpolation between the k-points) on 4 vCPUs (Intel Xeon).", "Together these used 28 vCPU-minutes."]}}